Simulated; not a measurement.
{"formula": "TeSe2", "space_group": "P2_1", "property": "phonon spectrum", "method": {"name": "harmonic phonons by finite displacements in r²SCAN+rVV10", "program": "The DFT code for the forces and phonopy 4.13 for the interpolation, with our own scripts for the force constants and sums", "known_error": "In our tests of r²SCAN on insulators without moments, the highest optical frequency at Γ, without any longitudinal shift, was typically 1.3% from the measured one (91 crystals) and the entropy at 298 K 1.2% (62), with nine in ten within about 6 and 4%, but one soft polar mode was 30% too low."}, "notes": ["The force constants are from frozen waves at 8 distinct wavevectors, on a superlattice that is at least 8 Å across.", "The LO–TO splitting is from Born charges and ε∞ found by perturbation theory with r²SCAN.", "The optical frequencies at Γ are without the shift of the longitudinal modes.", "The sums over the modes are given whether or not the crystal survives to each temperature, and leave out anharmonicity and thermal expansion.", "An instability between the calculated wavevectors could be missed, as could a weak one to a uniform strain.", "The Debye temperature is that of a Debye spectrum with the same mean frequency, and can lie far from the usual one, which rests on the sound waves.", "The dispersion's lines are in the reciprocal axes of the conventional cell, and run from Γ up to the wave that doubles the primitive cell. A point with * is interpolated, which is least sure for the lowest branches, and can make a real mode imaginary. At ζ = 0 the longitudinal modes have their shift for that direction. On a superlattice under 10 Å across, a low mode with * can be off by half or more, as one was in our test of HfVGe.", "Wavevectors q are in the reciprocal axes of the conventional cell.", "The values leave out spin–orbit coupling.", "The remaining notes are on the crystal's structure and ground state.", "Without spin–orbit coupling, a narrow gap in r²SCAN+rVV10 of a compound of Sb, Te, Hg or Tl can be too wide as well as too narrow."], "caution": "Some of these results are doubtful; see the notes after them.", "structure": {"cell": {"a": 5.245, "b": 4.15, "c": 8.799, "beta": 102.66}, "sites": [["Te", "2a", 0.0989, 0, 0.2296], ["Se", "2a", 0.2839, 0.8975, 0.8781], ["Se", "2a", 0.489, 0.391, 0.331]], "relaxed_in": "r²SCAN+rVV10", "starting_structure": "a calculated one from the Alexandria database"}, "values": {"has_imaginary_modes": false, "highest_frequency_cm-1": 230, "optical_frequencies_at_gamma_cm-1": [31, 40, 52, 88, 97, 99, 107, 124, 133, 181, 184, 187, 189, 221, 223], "highest_longitudinal_frequency_at_gamma_cm-1": 227, "frequencies_at_zone_boundary_cm-1": {"q = (0, 0, 1/2)": [11, 12, 29, 34, 36, 41, 86, 96, 100, 106, 125, 134, 181, 183, 188, 190, 222, 225], "q = (1/2, 0, 1/2)": [27, 41, 46, 48, 54, 66, 92, 93, 102, 103, 116, 121, 172, 175, 180, 182, 227, 229], "q = (1/2, 0, 0)": [37, 39, 40, 52, 57, 62, 91, 93, 101, 103, 116, 121, 174, 174, 180, 182, 228, 228], "q = (0, 1/2, 0)": [40, 40, 51, 51, 62, 62, 76, 76, 109, 109, 124, 124, 163, 163, 192, 192, 230, 230], "q = (0, 1/2, 1/2)": [40, 40, 50, 50, 63, 63, 76, 76, 108, 108, 124, 124, 163, 163, 192, 192, 230, 230], "q = (1/2, 1/2, 0)": [46, 46, 60, 60, 70, 70, 82, 82, 97, 97, 113, 113, 161, 161, 194, 194, 218, 218], "q = (1/2, 1/2, 1/2)": [46, 46, 63, 63, 73, 73, 78, 78, 96, 96, 114, 114, 161, 161, 193, 193, 220, 220]}, "dispersion_cm-1": {"(ζ, 0, 0)": {"ζ = 0": [0, 0, 0, 31, 40, 52, 88, 99, 100, 110, 124, 135, 181, 186, 189, 191, 221, 225], "ζ = 1/8*": [14, 16, 24, 33, 45, 53, 86, 95, 101, 110, 123, 133, 181, 185, 188, 190, 221, 225], "ζ = 1/4*": [25, 30, 37, 46, 50, 58, 82, 87, 102, 110, 119, 130, 178, 182, 184, 186, 223, 227], "ζ = 3/8*": [33, 39, 40, 48, 60, 62, 85, 86, 102, 107, 116, 125, 175, 177, 181, 183, 226, 228], "ζ = 1/2": [37, 39, 40, 52, 57, 62, 91, 93, 101, 103, 116, 121, 174, 174, 180, 182, 228, 228]}, "(0, ζ, 0)": {"ζ = 0": [0, 0, 0, 31, 40, 53, 88, 97, 107, 116, 133, 138, 184, 186, 187, 189, 221, 223], "ζ = 1/8*": [9, 19, 19, 37, 45, 52, 85, 94, 109, 114, 133, 137, 182, 184, 187, 189, 222, 224], "ζ = 1/4*": [19, 36, 38, 49, 50, 55, 78, 84, 110, 111, 130, 132, 175, 177, 189, 191, 224, 226], "ζ = 3/8*": [29, 44, 50, 52, 58, 61, 75, 76, 109, 110, 127, 127, 167, 168, 191, 192, 228, 229], "ζ = 1/2": [40, 40, 51, 51, 62, 62, 76, 76, 109, 109, 124, 124, 163, 163, 192, 192, 230, 230]}, "(0, 0, ζ)": {"ζ = 0": [0, 0, 0, 31, 40, 52, 88, 97, 99, 107, 124, 135, 181, 184, 188, 189, 221, 225], "ζ = 1/8*": [4, 4, 10, 31, 40, 51, 87, 97, 99, 107, 124, 135, 181, 184, 188, 189, 221, 225], "ζ = 1/4*": [8, 8, 19, 30, 39, 48, 87, 97, 100, 107, 125, 135, 181, 184, 188, 189, 221, 225], "ζ = 3/8*": [10, 11, 27, 29, 38, 44, 86, 96, 100, 107, 125, 135, 181, 183, 188, 189, 221, 225], "ζ = 1/2": [11, 12, 29, 34, 36, 41, 86, 96, 100, 106, 125, 134, 181, 183, 188, 190, 222, 225]}}, "density_of_states": {"bin_width_cm-1": 20, "percent_of_modes": [1, 8, 16, 11, 12, 9, 9, 0, 10, 13, 1, 10]}, "mean_frequency_cm-1": 115, "mean_frequency_by_element_cm-1": {"Te": 94, "Se": 126}, "debye_temperature_of_the_mean_frequency_K": 221, "widest_gap_cm-1": 24, "branch_groups": [{"branches": 12, "range_cm-1": [0, 138], "kinetic_energy_percent": {"Se": 60, "Te": 40}}, {"branches": 4, "range_cm-1": [161, 194], "kinetic_energy_percent": {"Se": 72, "Te": 28}}, {"branches": 2, "range_cm-1": [218, 230], "kinetic_energy_percent": {"Se": 96}}], "zero_point_energy_meV_per_atom": 21.4, "vibrational_free_energy_meV_per_atom": {"50 K": 20, "100 K": 12, "200 K": -17, "298 K": -58, "600 K": -227, "1000 K": -511}, "vibrational_entropy_J_per_K_mol_atoms": {"50 K": 9.0, "100 K": 20.1, "200 K": 35.1, "298 K": 44.5, "600 K": 61.7, "1000 K": 74.4}, "isochoric_heat_capacity_J_per_K_mol_atoms": {"50 K": 12.3, "100 K": 19.4, "200 K": 23.2, "298 K": 24.1, "600 K": 24.7, "1000 K": 24.9}, "isochoric_specific_heat_at_298_K_J_per_g_K": 0.254, "mean_on_site_force_constant_N_per_m": {"Te": 87, "Se": 94}, "rms_displacement_along_one_axis_at_298_K_Å": {"Te": 0.145, "Se": 0.153}, "rms_displacement_along_one_axis_at_0_K_Å": {"Te": 0.045, "Se": 0.051}, "rms_displacement_by_axis_at_298_K_Å": {"Te": {"a": 0.13, "b": 0.152, "c": 0.152}, "Se": {"a": 0.134, "b": 0.16, "c": 0.169}}}, "ground_state": {"method": "r²SCAN+rVV10", "program": "dft", "energy_above_hull_meV_per_atom": 28, "magnetic_order": "none"}, "notes_on_the_results": {"notes": ["The zone's boundary is listed only where a wave doubles the cell. The softest mode there has 55% of its kinetic energy on Se and 45% on Te, and moves the atoms mostly along a.", "The displacements are rough, since they rest on long waves that slide layers, chains or molecules past one another.", "The remaining notes are on the crystal's structure and ground state.", "The crystal lies 28 meV per atom above another structure of this formula, one from the Materials Project in space group C2."]}, "run_times": {"this_property": ["r²SCAN+rVV10 single point, 19 runs (6 atoms, 144 k-points): 17 to 26 s each on 4 vCPUs, summing to 7.0 min.", "r²SCAN+rVV10 single point, 63 runs (12 atoms, 72 k-points): 12 to 21 s each on 16 vCPUs (AMD EPYC), summing to 16 min.", "r²SCAN DFPT permittivity and Born charges with their ground state (6 atoms, 120 k-points, further k-points of its own for the field's response): 50 s on 16 vCPUs (AMD EPYC).", "phonopy, phonon spectrum and thermal properties from given force constants (6 atoms): 2 s on 4 vCPUs (AMD EPYC).", "phonopy, phonon density of states from given force constants (6 atoms): 1 s on 4 vCPUs (AMD EPYC).", "phonopy, phonon dispersion from given force constants (6 atoms): 1 s on 4 vCPUs (AMD EPYC).", "Together these used 5.0 vCPU-hours."]}}